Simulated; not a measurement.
{"formula": "MnCu2Au5", "space_group": "Pbam", "property": "magnetic ground state among collinear orders", "method": {"name": "r²SCAN", "program": "dft", "known_error": "On metals of V to Ni other than oxides and halides in our tests, it told rightly whether a magnet has a net moment or is an antiferromagnet in 82 of 96, made strong magnets' net moments 14% too large on average, and gave moments to 13 of 22 that have no magnetic order. Its competing phases and elements may have used any of our builds. Put on one zero, their energies agreed within 0.13 meV per atom in nine of ten, but about one magnetic run in fifty ended in another state."}, "notes": ["The moments are spins alone, and a site's is that within a sphere whose radius is about 0.4 of its atom's shortest bond.", "A label such as Au3 counts that element's sites, in the structure's order.", "The values with spin–orbit coupling rest on a further run, with no atom moved and the spins started along c. All the others leave it out.", "Plain r²SCAN's moments in the antiferromagnetic metals that we tested were about right where the measured ones are large, but 1 to 2 μB too high where those are about 2 μB or less. Plain r²SCAN also gives moments, small or large, to many metals that have no magnetic order."], "caution": "Some of these results are doubtful; see the notes after them.", "values": {"magnetic_order": "antiferromagnetic", "kind_of_order_is_decided_in_this_method": true, "net_moment_μB_per_formula_unit": 0.0, "site_moments_μB": {"Mn": [4.19, -4.19], "Au3": [0.04, -0.04]}, "with_spin_orbit": {"sizes_of_spin_moments_μB": {"Mn": 4.18}}, "without_it_on_the_same_k_points": {"sizes_of_spin_moments_μB": {"Mn": 4.19}}, "list_of_orders": [{"order": "the ground state's order (spins opposed in none of the Mn–Mn pairs at 4.02 Å, all at 5.60 Å and half at 6.28 Å)", "energy_meV_per_magnetic_atom": -23}, {"order": "parallel spins", "energy_meV_per_magnetic_atom": 0}, {"order": "spins opposed in none of the Mn–Mn pairs at 4.02 Å, none at 5.60 Å and half at 6.28 Å", "energy_meV_per_magnetic_atom": 10.4}, {"order": "spins opposed in all of the Mn–Mn pairs at 4.02 Å, all at 5.60 Å and half at 6.28 Å", "energy_meV_per_magnetic_atom": 13.7}]}, "structure": {"cell": {"a": 5.616, "b": 11.215, "c": 4.019}, "sites": [["Mn", "2a", 0, 0, 0], ["Cu", "4h", 0.228, 0.3729, 0.5], ["Au", "2c", 0, 0.5, 0], ["Au", "4g", 0.0296, 0.757, 0], ["Au", "4h", 0.2267, 0.1172, 0.5]], "relaxed_in": "r²SCAN", "starting_structure": "a calculated one from the Alexandria database"}, "ground_state": {"method": "r²SCAN", "program": "dft", "energy_above_hull_meV_per_atom": 36}, "notes_on_the_results": {"notes": ["By their coarse meshes of k-points, the list's energies can be several meV off.", "Spins are parallel out to 4.02 Å, and opposed in all of the Mn–Mn pairs at 5.62 Å and in half at 6.27 Å. The spins form (100) layers 2.8 Å apart, two up and two down.", "This is the lowest state found from eight collinear starts. The list's distances and energies, per Mn, are from rougher runs with fewer k-points, on the structure relaxed from parallel spins. With the two compared states relaxed and with the full k-points, this state lies 23 meV per Mn below parallel spins. The list leaves out further states, from +20 up."]}}